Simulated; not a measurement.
{"formula": "K2TlPaS4", "space_group": "P2/m", "property": "Bader charges", "method": {"name": "r²SCAN+rVV10, with Bader's analysis of the density", "program": "our DFT code", "known_error": "In our tests on over 100 crystals, our DFT code's and VASP's mean charges of an element differed by 0.01 e in the median, and by about 0.3 e at most, in perchlorates, where our DFT code's match a calculation with all the electrons."}, "notes": ["Sites are numbered by element in the order of the structure's list, and are given only where an element's atoms differ by 0.05 e or more.", "A Bader charge is not an oxidation state: in a salt it's usually smaller, and in an alloy it also counts how the atoms share the space.", "Our own script averages the atoms' charges, and gives any maximum of the density on a bond between two like atoms of a non-metal or metalloid to those atoms.", "The values leave out spin–orbit coupling.", "The remaining notes are on the crystal's structure and ground state.", "Few compounds of Pa have been made, so a missing competing phase is likelier than usual.", "Without spin–orbit coupling, a narrow gap in r²SCAN+rVV10 of a compound of Sb, Te, Hg or Tl can be too wide as well as too narrow.", "With spin–orbit coupling a gap in r²SCAN+rVV10 is usually too narrow, so it needn't be nearer the real one than the gap without."], "values": {"mean_charges_e": {"K": 0.82, "Tl": 0.57, "Pa": 2.32, "S": -1.13}, "charges_of_unlike_sites_e": {"K1": 0.85, "K2": 0.79, "S1": -1.08, "S2": -1.18}, "mean_basin_volumes_Å3": {"K": 22.0, "Tl": 30.4, "Pa": 19.4, "S": 33.1}}, "structure": {"cell": {"a": 7.455, "b": 4.163, "c": 7.683, "beta": 108.55}, "sites": [["K", "1a", 0, 0, 0], ["K", "1f", 0, 0.5, 0.5], ["Tl", "1e", 0.5, 0.5, 0], ["Pa", "1g", 0.5, 0, 0.5], ["S", "2m", 0.2926, 0, 0.7072], ["S", "2n", 0.296, 0.5, 0.2968]], "relaxed_in": "r²SCAN+rVV10", "starting_structure": "a calculated one from the Alexandria database"}, "ground_state": {"method": "r²SCAN+rVV10", "program": "our DFT code", "energy_above_hull_meV_per_atom": 18, "magnetic_order": "none"}, "run_times": {"this_property": ["Our DFT code, r²SCAN+rVV10 single point with Bader charges (8 atoms, 168 k-points): 73 s on 4 vCPUs (Intel Xeon)."]}}